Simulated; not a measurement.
{"formula": "PtS2", "space_group": "P-3m1", "property": "the optical frequencies, with the atoms that move in each", "method": {"name": "lattice dynamics at Γ, starting from the crystal as relaxed in PBEsol", "program": "our DFT code", "run_in": "PBEsol", "as_run": ["Our DFT code calculated the vibrations at Γ by perturbation theory in PBEsol, for the relaxed crystal."], "in_general": "The harmonic frequencies at the zone centre of the primitive cell are calculated in the ground state's own method and magnetic order, for a metal or an insulator. They leave out the longitudinal shift, anharmonicity and the rest of the zone, so they can't show that a crystal is stable. Against 15 or more crystals' measurements, r²SCAN's and HSE06's highest frequency was typically 2 or 3% off, more if soft. Our DFT code gives the force constants, or VASP the forces on displaced atoms, from which our own scripts take them. The scripts impose the crystal's symmetry and the acoustic sum rule, and find the modes."}, "notes": ["Our DFT code calculated the vibrations at Γ by perturbation theory in PBEsol, for the relaxed crystal."], "values": {"lowest_optical_vibration_at_Γ_in_cm⁻¹": 298, "highest_vibration_at_Γ_without_the_longitudinal_shift_in_cm⁻¹": 327}, "structure": {"cell": {"a": 3.572, "c": 4.768}, "sites": [["Pt", "1a", 0, 0, 0], ["S", "2d", "1/3", "2/3", 0.251]], "relaxed_in": "PBEsol", "starting_structure": "a measured one from the Crystallography Open Database"}, "notes_on_the_results": {"notes": ["Optical vibrations at Γ in cm⁻¹, each with the element that has the largest share of its kinetic energy: 298 (×2, 100% S), 306 (×2, 75% S), 322 (75% S), 327 (100% S). In a polar crystal these are the transverse frequencies.", "Each element's frequency in cm⁻¹, if one of its atoms moved in every primitive cell, all in step, with the other atoms held, as a root mean square over sites and directions: Pt 155 and S 290. That leaves out the forces between an atom and its own copies, the nearest 3.6 Å away, so an atom that moved alone could be far faster. The root mean square of all the frequencies at Γ, with the three acoustic ones as zero, is 253 cm⁻¹."]}, "run_times": {"this_calculation": ["Our DFT code, PBEsol DFPT Γ-point phonons with their ground state (3 atoms, 864 k-points): 33 s on 4 vCPUs (Intel Xeon)."]}}